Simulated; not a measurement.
{"formula": "CuNbS3", "space_group": "Pnma", "property": "point defect", "of": {"defect": "W on Nb's site"}, "method": {"name": "HSE06 supercell at one k-point, with the atoms held where r²SCAN left them after a search in PBEsol, and corrected for its size", "program": "VASP 6.6.1, with our DFT code for the band gap and the permittivities, and pydefect 0.10.1 for the correction"}, "notes": ["VASP then ran HSE06 on four of the defect's structures and on the perfect cell, with the atoms held. Those are the states that were stable in r²SCAN or might become so, with any other spin that lay lowest in PBEsol but that neither of the two could hold, and the hybrid hasn't tested any other charge. The valence-band top is the perfect cell's highest level, moved by r²SCAN's step from its k-point to the true top, and the gap of 1.0 eV is HSE06's by our DFT code.", "Where W has a partly filled d or f shell, its levels are less sure, since its structures and spins come from semilocal functionals, and a hybrid too can misplace such a shell.", "Only the nearest neighbours are listed, so longer bonds may be left out.", "The remaining notes are on the crystal's structure and ground state.", "r²SCAN puts Cu's and Ag's filled d levels too high, so such a compound's gap is typically 0.6 to 1.1 eV too narrow, and can close."], "caution": "Some of these results are doubtful; see the notes after them.", "values": {"host_band_gap_eV": 1.01, "stable_charges": [1, 0], "further_charges_may_be_stable": true, "transition_levels": [{"charges": "+1/0", "above_valence_band_eV": 0.53, "below_conduction_band_eV": 0.48}]}, "structure": {"cell": {"a": 9.542, "b": 3.512, "c": 11.926}, "sites": [["Cu", "4c", 0.2287, 0.25, 0.2132], ["Nb", "4c", 0.3944, 0.25, 0.8657], ["S", "4c", 0.277, 0.25, 0.3988], ["S", "4c", 0.4182, 0.25, 0.0986], ["S", "4c", 0.4157, 0.25, 0.6748]], "relaxed_in": "r²SCAN", "starting_structure": "a calculated one from the Open Quantum Materials Database"}, "ground_state": {"method": "r²SCAN", "program": "our DFT code", "energy_above_hull_meV_per_atom": 0, "magnetic_order": "none"}, "notes_on_the_results": {"notes": ["Charges from +1 to −1 were calculated, in a supercell of 60 atoms whose images lie 9.5 Å apart. There, at one mean-value k-point, away from Γ, VASP relaxed ten defect structures with PBEsol, and then, with r²SCAN, the best at each charge that the defect held. A relaxation stops, often at its first step in the second functional, once it is predicted to gain under 4 meV more in the first or 8 meV in the second, and that gain is counted. One that runs out of steps may have up to 50 meV left. The size correction (after Kumagai and Oba) uses a static permittivity of 9 to 55 by axis, from our DFT code's perturbation theory with r²SCAN. That functional gives this crystal a direct gap of only 0.54 eV, so the permittivity is a rough one, from a coarse k-mesh that avoids the points of high symmetry.", "As the Fermi level rises through the gap, the defect's charge goes from +1 to 0. (+1/0) lies 0.53 eV above the valence-band top and 0.48 eV below the conduction-band bottom. No negative state was found to be stable in the gap (but no starting structure put a second electron into the first one's distortion).", "Counting from the valence-band top, the study from r²SCAN's energies, in the same gap, has (+1/0) at 0.72 eV. That study's energy at a charge of 0 isn't plain r²SCAN's, whose self-interaction tends to spread a carrier. The trapped electron's energy is taken from its orbital, as calculated in the same structure without that carrier. Not all of that study's levels are settled.", "At a charge of +1, it has 6 S at 2.24 to 2.71 Å and 2 Cu at 2.76 Å, where Nb had 6 S at 2.29 to 2.79 Å and 2 Cu at 2.79 Å. At a charge of 0, with one unpaired electron and 69% of the atoms' spin on one W, it has 6 S at 2.23 to 2.71 Å and 2 Cu at 2.77 Å, where Nb had 6 S at 2.29 to 2.79 Å and 2 Cu at 2.79 Å."], "on_the_method": {"known_error": "Twenty donors' levels were 0.13 eV from measured ones on average, but the eight deeper than 0.1 eV were 0.3 off and the worst 1.2."}}, "run_times": {"this_property": ["Our DFT code, r²SCAN single point (20 atoms, 24 k-points): 18 s on 4 vCPUs (Intel Xeon).", "Our DFT code, HSE06 single point with band energies (20 atoms, 48 k-points, bands at 3 k-points): 2.5 min on 32 vCPUs (Intel Xeon).", "Our DFT code, r²SCAN single point with band energies (20 atoms, 48 k-points, bands at 4 k-points): 21 s on 4 vCPUs (Intel Xeon).", "Our DFT code, r²SCAN DFPT permittivity and Born charges with their ground state (20 atoms, 24 k-points): 5.8 min on 16 vCPUs (Intel Xeon).", "Our DFT code, r²SCAN DFPT Γ-point phonons with their ground state (20 atoms, 24 k-points): 45 min on 16 vCPUs (Intel Xeon).", "pydefect, finite-size charge corrections, 17 runs: 2 to 4 s each on 4 vCPUs (AMD EPYC), summing to 42 s.", "Its runs, timed or not, include those on the perfect crystal, and the semilocal search for the defect's structures."]}}